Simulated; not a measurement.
{"formula": "Sc2Zr3Sn4", "space_group": "P2_1/c", "property": "Mössbauer parameters", "of": {"nucleus": "119Sn"}, "method": {"name": "r²SCAN", "program": "dft", "known_error": "In our tests its isomer shifts missed 27 measured ones by 0.12 mm/s on average, and its splittings were typically a quarter off, and too large for tin(II)."}, "notes": ["The parameters are for atoms at rest. Velocities are for the γ ray of 23.87 keV. The splitting has the sign of eQVzz, for the excited level's tabulated quadrupole moment Q of −132 mb (Stone, IAEA, INDC(NDS)-0833, 2021). A site's number counts its element's sites in the structure's order.", "The isomer shift is against CaSnO₃ or SnO₂, from the density at the nucleus by a straight line that is fitted to the measured shifts of 27 sites. How well it ranks similar crystals hasn't been tested.", "Spin–orbit coupling is left out, which can move the gradients at and beside Sn. In our tests it moved some heavy elements' by next to nothing, and Bi's in Bi₂Se₃ by over half."], "structure": {"cell": {"a": 7.766, "b": 7.772, "c": 7.486, "beta": 110.96}, "sites": [["Sc", "4e", 0.317, 0.1708, 0.4478], ["Zr", "2a", 0, 0, 0], ["Zr", "4e", 0.2469, 0.6801, 0.2573], ["Sn", "4e", 0.0284, 0.139, 0.6432], ["Sn", "4e", 0.4192, 0.5272, 0.6609]], "relaxed_in": "r²SCAN", "starting_structure": "a guess, made by putting other elements into a known structure and scaling its cell"}, "values": {"sites": {"Sn1": {"isomer_shift_mm_per_s": 1.77, "quadrupole_splitting_mm_per_s": -1.24, "Vzz_1e21_V_per_m2": 14.0, "asymmetry": 0.66, "Vzz_axis": "at 76° to its shortest bond (to Zr)"}, "Sn2": {"isomer_shift_mm_per_s": 1.81, "quadrupole_splitting_mm_per_s": 1.27, "Vzz_1e21_V_per_m2": -14.1, "asymmetry": 0.71, "Vzz_axis": "at 38° to its shortest bond (to Zr)"}}, "mean_isomer_shift_mm_per_s": 1.79}, "ground_state": {"method": "r²SCAN", "program": "dft", "energy_above_hull_meV_per_atom": 36, "magnetic_order": "none"}, "notes_on_the_results": {"notes": ["By Löwdin's projections, Sn1's valence shell holds 1.35 s and 3.18 p electrons, of which the p orbital along the axis of Vzz holds 0.97 electrons, and the two across it 1.11 each on average; Sn2's valence shell holds 1.39 s and 3.22 p electrons, of which the p orbital along the axis of Vzz holds 1.13 electrons, and the two across it 1.04 each on average. These counts move charge from anions to cations, so they compare only between sites with like neighbours, and to about 0.03 electron. In our tests an imbalance of under 0.2 electron followed the gradient poorly. In a few test crystals an s electron was worth about +3.6 mm/s of shift, and a p electron −0.4."]}, "run_times": {"this_property": ["r²SCAN single point with electric field gradients, 2 runs (18 atoms): 33 s (240 k-points) and 59 s (448 k-points) on 16 vCPUs (Intel Xeon).", "r²SCAN single point (18 atoms, 240 k-points): 1.9 min on 16 vCPUs (Intel Xeon).", "Together these used 54 vCPU-minutes."]}}